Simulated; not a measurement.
{"formula": "Ti4Pt2Cu3", "space_group": "P-3m1", "property": "Bader charges", "method": {"name": "r²SCAN, with Bader's analysis of the density", "program": "our DFT code", "known_error": "In our tests on over 100 crystals, our DFT code's and VASP's mean charges of an element differed by 0.01 e in the median, and by about 0.3 e at most, in perchlorates, where our DFT code's match a calculation with all the electrons."}, "notes": ["Sites are numbered by element in the order of the structure's list, and are given only where an element's atoms differ by 0.05 e or more.", "A Bader charge is not an oxidation state: in a salt it's usually smaller, and in an alloy it also counts how the atoms share the space.", "Our own script averages the atoms' charges, and gives any maximum of the density on a bond between two like atoms of a non-metal or metalloid to those atoms.", "Electrons between the atoms, as in an electride, count as an atom's unless the density has a maximum there.", "The values leave out spin–orbit coupling.", "The remaining notes are on the crystal's structure and ground state.", "r²SCAN can give a metal moments that are too large, or that the real one lacks, and can choose the wrong order."], "values": {"mean_charges_e": {"Ti": 1.38, "Pt": -1.98, "Cu": -0.52}, "charges_of_unlike_sites_e": {"Ti1": 1.26, "Ti2": 1.51, "Cu1": -0.4, "Cu2": -0.58}, "mean_basin_volumes_Å3": {"Ti": 10.3, "Pt": 24.3, "Cu": 14.9}}, "structure": {"cell": {"a": 4.32, "c": 8.328}, "sites": [["Ti", "2c", 0, 0, 0.3499], ["Ti", "2d", "1/3", "2/3", 0.1239], ["Pt", "2d", "1/3", "2/3", 0.8175], ["Cu", "1a", 0, 0, 0], ["Cu", "2d", "1/3", "2/3", 0.4957]], "relaxed_in": "r²SCAN", "starting_structure": "a calculated one from the Alexandria database"}, "ground_state": {"method": "r²SCAN", "program": "our DFT code", "energy_above_hull_meV_per_atom": 88, "magnetic_order": "antiferromagnetic"}, "run_times": {"this_property": ["Our DFT code, r²SCAN single point with Bader charges (18 atoms, 432 k-points, spin-polarised): 68 s on 16 vCPUs (AMD EPYC)."]}}